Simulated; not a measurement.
{"material": "amorphous Si₇₀Ge₁₆B₁₄ oxide", "family": "silicate glasses and oxynitrides", "design": {"base": "Si", "second": "Ge", "second_percent": 16, "third": "B", "third_percent": 14, "fourth": null, "fourth_percent": 0, "nitrogen": 0}, "nominal_atomic_percent": {"B": 4.78, "Ge": 5.46, "O": 65.87, "Si": 23.89}, "method": "One cell of this glass, which learned potentials quenched from the melt and DFT then relaxed. One cell's values scatter about the glass's. Springs kept the hot anions from pairing. So fast a quench leaves more disorder than a real glass has, and the composition may really crystallise or unmix. VASP then calculated the cells in r²SCAN+rVV10 at one k-point, without spin. A cell counts as relaxed if no force is over 0.15 eV/Å. A learned potential proposes how the ions follow a strain or a field, and directions in which it slides are pinned. That can leave one cell's modulus a fifth too high. The moduli are Voigt's averages, an upper bound. Neighbours are counted within 1.32 times the cation's usual distance to its three nearest anions, and their means are over the cations. The mean bond length averages each kind of bond's median. The formation energy is from the elements' crystals and molecules, whose runs had their own cutoff and k-meshes, with no correction. The electrons' responses are plain r²SCAN's. The spectrum is of independent electrons on a finer mesh, with the empty bands raised by HSE06's shift. Tauc's line is fitted where α is 30,000 to 100,000 per cm, and no gap is given where it ends well below the cells' lowest transitions. The index is at 633 nm, from ε∞ in a finite field, with that spectrum's dispersion.", "check_against_measurements": {"summary": "Against measurements on dense films and bulk glasses of oxides and oxynitrides, this method's mean error, and its root-mean-square error in a change, were: density 1% low and 5% (45 cases); Young's modulus 18% low and 21% (29 cases); index 1% high and 3% (34 cases); dielectric constant κ 3% low and 37% (76 cases); Tauc gap 13% low and 23% (31 cases, and 1 with no value). Over amorphous materials of all sorts, they were 1% high and 2% for 50 bond lengths, and 1% high and 13% for 53 coordination numbers. No formation energy or thermal conductivity was compared.", "properties": {"density": {"bar": "met", "least_change_taken_as_resolved": "12%"}, "Young's modulus": {"bar": "missed, with an error in a change of 21% (23% among films), against a bar of 11% and 64% for predicting no change", "least_change_taken_as_resolved": "26%"}, "refractive index": {"bar": "missed, with an error in a change of 4.1% among films, against a bar of 3.5% and 19% for predicting no change", "least_change_taken_as_resolved": "7%"}, "dielectric constant κ": {"bar": "missed, with an error in a change of 37% (45% among films), against a bar of 15% and 90% for predicting no change", "least_change_taken_as_resolved": "57%"}, "Tauc gap": {"bar": "missed, with an error in a change of 23%, against a bar of 9% and 39% for predicting no change", "least_change_taken_as_resolved": "26%"}, "mean bond length": {"bar": "missed, with an error in a change of 2.7% among films, against a bar of 2% and 22% for predicting no change", "least_change_taken_as_resolved": "4%"}, "mean coordination number": {"bar": "missed, with an error in a change of 13% (15% among films), against a bar of 10% and 69% for predicting no change", "least_change_taken_as_resolved": "17%"}}}, "atoms_in_the_cell": {"B": 6, "Ge": 5, "O": 67, "Si": 24}, "density_g_per_cm3": 2.407, "youngs_modulus_gpa": 53.895, "mean_coordination": 3.829, "mean_bond_length_angstrom": 1.607, "formation_energy_ev_per_atom": -2.703, "static_dielectric_constant": 3.916, "refractive_index": 1.487, "bulk_modulus_gpa": 34.344, "shear_modulus_gpa": 21.759, "electronic_dielectric_constant": 2.187, "hse06_gap_between_levels_at_gamma_ev": 6.242, "failures": [], "structure_from_the_learned_potential": {"cubic_cell_side_angstrom": 11.469, "positions_angstrom": {"B": [[10.253, 7.761, 0.151], [7.157, 2.605, 10.064], [2.907, 8.023, 11.152], [6.615, 1.777, 5.754], [1.589, 4.638, 10.202], [3.33, 8.968, 6.701]], "Ge": [[0.567, 1.188, 9.316], [7.824, 9.168, 7.051], [7.039, 7.786, 1.004], [5.961, 4.952, 11.406], [10.714, 8.074, 2.766]], "O": [[7.999, 11.135, 3.559], [11.266, 11.271, 8.568], [5.409, 8.05, 1.523], [10.793, 2.413, 9.27], [3.251, 9.28, 2.521], [9.395, 9.538, 7.757], [2.952, 6.881, 0.454], [3.271, 0.711, 1.013], [2.087, 8.147, 10.071], [7.228, 4.444, 5.75], [1.173, 10.883, 1.693], [0.938, 8.332, 2.585], [2.225, 8.619, 7.447], [10.187, 9.129, 0.134], [2.368, 0.99, 5.666], [8.464, 10.807, 1.079], [7.603, 8.754, 11.098], [6.3, 1.59, 7.056], [3.054, 6.282, 8.578], [8.351, 3.189, 9.77], [10.11, 4.983, 9.041], [9.927, 1.586, 3.654], [7.514, 2.259, 2.925], [8.997, 10.82, 9.999], [6.825, 7.784, 7.418], [6.796, 1.377, 9.514], [1.003, 0.729, 10.926], [1.411, 4.103, 8.962], [5.227, 5.708, 10.011], [5.676, 2.2, 4.861], [9.167, 3.484, 7.299], [8.82, 0.71, 7.901], [7.936, 6.268, 3.994], [7.886, 8.561, 2.363], [10.147, 7.127, 10.434], [2.711, 4.401, 10.927], [10.356, 7.234, 4.231], [5.046, 2.02, 2.318], [0.227, 2.477, 5.361], [9.56, 3.941, 4.785], [5.705, 6.548, 5.125], [3.957, 3.753, 8.576], [2.174, 4.767, 1.969], [6.339, 3.281, 10.963], [5.294, 5.698, 7.455], [7.892, 1.456, 5.365], [4.375, 8.114, 6.675], [3.823, 0.17, 3.691], [2.359, 3.423, 6.562], [10.305, 7.104, 1.345], [6.843, 10.565, 7.627], [0.638, 5.469, 10.697], [6.002, 4.388, 3.439], [5.223, 10.73, 1.652], [0.465, 6.89, 8.463], [4.656, 4.917, 1.098], [3.653, 9.133, 11.454], [10.083, 9.698, 2.956], [2.359, 3.007, 3.911], [9.191, 6.074, 6.276], [7.185, 6.076, 0.587], [11.455, 3.771, 3.083], [1.286, 2.189, 1.594], [3.446, 10.133, 6.004], [2.067, 1.663, 8.541], [1.592, 10.363, 4.21], [8.366, 8.563, 5.457]], "Si": [[8.57, 10.049, 2.516], [1.848, 2.475, 5.362], [10.654, 2.937, 4.212], [9.681, 10.948, 8.534], [6.672, 5.392, 4.53], [8.818, 4.487, 6.101], [5.569, 7.063, 6.659], [11.07, 6.113, 9.609], [4.366, 5.324, 8.7], [3.118, 5.297, 0.768], [7.19, 0.677, 8.061], [8.788, 9.885, 11.263], [1.969, 7.491, 8.597], [9.644, 3.459, 8.846], [1.705, 9.737, 2.722], [2.841, 11.136, 4.897], [1.493, 3.445, 2.593], [8.367, 1.222, 3.832], [6.031, 2.757, 3.365], [1.66, 0.763, 0.924], [4.36, 0.556, 2.201], [2.493, 3.193, 8.152], [4.42, 9.318, 1.414], [8.946, 7.09, 5.005]]}}, "structure_relaxed_by_dft": {"cubic_cell_side_angstrom": 11.447, "positions_angstrom": {"B": [[10.24, 7.753, 0.144], [7.133, 2.578, 10.066], [2.901, 8.016, 11.123], [6.584, 1.791, 5.754], [1.585, 4.625, 10.19], [3.335, 8.95, 6.684]], "Ge": [[0.566, 1.185, 9.276], [7.809, 9.141, 7.039], [7.044, 7.763, 1.019], [5.958, 4.931, 11.398], [10.687, 8.054, 2.756]], "O": [[7.973, 11.113, 3.579], [11.247, 11.245, 8.528], [5.406, 8.025, 1.523], [10.76, 2.399, 9.247], [3.242, 9.269, 2.504], [9.372, 9.509, 7.755], [2.943, 6.877, 0.453], [3.271, 0.693, 0.989], [2.071, 8.137, 10.047], [7.201, 4.436, 5.728], [1.164, 10.865, 1.671], [0.934, 8.313, 2.564], [2.227, 8.592, 7.422], [10.196, 9.126, 0.149], [2.369, 0.992, 5.659], [8.459, 10.793, 1.097], [7.618, 8.735, 11.094], [6.271, 1.596, 7.059], [3.054, 6.264, 8.579], [8.316, 3.178, 9.757], [10.076, 4.968, 9.03], [9.908, 1.577, 3.656], [7.493, 2.255, 2.929], [8.999, 10.815, 9.99], [6.838, 7.74, 7.416], [6.775, 1.35, 9.516], [1.004, 0.743, 10.887], [1.413, 4.079, 8.952], [5.237, 5.69, 9.998], [5.649, 2.215, 4.853], [9.131, 3.472, 7.285], [8.79, 0.705, 7.878], [7.92, 6.257, 3.974], [7.88, 8.542, 2.383], [10.13, 7.137, 10.396], [2.71, 4.395, 10.916], [10.342, 7.209, 4.224], [5.03, 2.023, 2.301], [0.232, 2.484, 5.357], [9.539, 3.94, 4.775], [5.685, 6.546, 5.107], [3.963, 3.734, 8.574], [2.165, 4.773, 1.973], [6.318, 3.253, 10.974], [5.288, 5.676, 7.434], [7.866, 1.473, 5.369], [4.398, 8.117, 6.686], [3.814, 0.174, 3.673], [2.368, 3.435, 6.546], [10.268, 7.084, 1.337], [6.819, 10.535, 7.615], [0.629, 5.462, 10.672], [5.985, 4.392, 3.412], [5.234, 10.706, 1.651], [0.463, 6.864, 8.431], [4.65, 4.915, 1.108], [3.661, 9.122, 11.421], [10.073, 9.685, 2.976], [2.359, 3.001, 3.898], [9.159, 6.068, 6.267], [7.189, 6.051, 0.598], [11.427, 3.759, 3.069], [1.303, 2.191, 1.581], [3.448, 10.107, 5.969], [2.066, 1.65, 8.496], [1.578, 10.355, 4.191], [8.339, 8.554, 5.432]], "Si": [[8.556, 10.034, 2.536], [1.854, 2.479, 5.352], [10.631, 2.932, 4.206], [9.66, 10.927, 8.512], [6.649, 5.389, 4.509], [8.789, 4.479, 6.089], [5.569, 7.047, 6.65], [11.038, 6.103, 9.581], [4.369, 5.309, 8.688], [3.113, 5.3, 0.776], [7.158, 0.666, 8.055], [8.795, 9.879, 11.255], [1.963, 7.472, 8.576], [9.606, 3.445, 8.832], [1.694, 9.722, 2.704], [2.833, 11.119, 4.879], [1.49, 3.445, 2.585], [8.346, 1.221, 3.841], [6.005, 2.761, 3.352], [1.66, 0.764, 0.905], [4.357, 0.553, 2.182], [2.502, 3.183, 8.134], [4.422, 9.299, 1.408], [8.926, 7.08, 4.99]]}}, "run_times": ["melt and quench on the learned potential PET-MAD-S 1.6 (with VASP's single points, to correct its pressure), 6 runs (97 to 102 atoms): 5,038 to 7,028 s each on 4 vCPUs (AMD EPYC).", "r²SCAN+rVV10 relaxation in VASP, 6 runs (97 to 102 atoms): 677 to 1,105 s each on 16 vCPUs (AMD EPYC).", "r²SCAN response to a field in VASP, 4 runs (100 to 102 atoms): 1,032 to 1,607 s each on 16 vCPUs (AMD EPYC, Intel Xeon).", "r²SCAN+rVV10 force constants in VASP, 4 runs (100 to 102 atoms): 1,064 to 1,229 s each on 16 vCPUs (AMD EPYC, Intel Xeon).", "r²SCAN+rVV10 elastic constants in VASP, 6 runs (97 to 102 atoms): 1,306 to 2,094 s each on 16 vCPUs (AMD EPYC, Intel Xeon).", "HSE06 levels in VASP, 4 runs (100 to 102 atoms): 171 to 198 s each on 16 vCPUs (AMD EPYC, Intel Xeon).", "r²SCAN optical spectrum in VASP, 4 runs (100 to 102 atoms): 486 to 732 s each on 16 vCPUs (AMD EPYC, Intel Xeon).", "r²SCAN response to a field in VASP (again, by damped steps, as the Born charges had missed their sum rule), 2 runs (102 atoms): 1,187 to 1,789 s each on 16 vCPUs (Intel Xeon)."]}